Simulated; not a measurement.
{"formula": "BaAgSF", "space_group": "P4/nmm", "property": "lattice thermal conductivity", "of": {"temperature_K": 600}, "method": {"name": "the phonons' Boltzmann equation with three-phonon, four-phonon and isotope scattering, and wave-like tunnelling between branches, on forces from r²SCAN", "program": "The DFT code, phono3py 4.13 and FourPhonon 1.3, with our own scripts for the force constants", "known_error": "In our tests near 300 K, some in PBEsol, crystals that were too anharmonic for this method or had imaginary modes came out at 0.3 to 4 times the measured value."}, "notes": ["The crystal is taken as perfectly ordered, and any mixing of its elements on one kind of site, as in a solid solution, would usually lower the conductivity, and greatly if their masses differ widely.", "Wavevectors q are in the reciprocal axes of the conventional cell.", "The remaining notes are on the crystal's structure and ground state.", "r²SCAN puts Cu's and Ag's filled d levels too high, so such a compound's gap is typically 0.6 to 1.1 eV too narrow, and can close."], "caution": "Some of these results are doubtful; see the notes after them.", "structure": {"origin_choice": 2, "cell": {"a": 4.245, "c": 9.37}, "sites": [["Ag", "2a", 0.75, 0.25, 0], ["Ba", "2c", 0.25, 0.25, 0.3339], ["S", "2c", 0.25, 0.25, 0.8239], ["F", "2b", 0.75, 0.25, 0.5]], "relaxed_in": "r²SCAN", "starting_structure": "a calculated one from the Materials Project"}, "values": {"conductivity_W_per_m_K": null}, "ground_state": {"method": "r²SCAN", "program": "dft", "energy_above_hull_meV_per_atom": 0, "magnetic_order": "none"}, "notes_on_the_results": {"notes": ["The conductivity isn't settled, since in displacements as large as thermal motion's at 600 K the cubic forces are 34.4% of the harmonic ones, and we trust force constants of the lattice at rest only up to 30%. The fitted force constants give no imaginary phonon.", "Its phonons' widths are on average 21.6% of their frequencies, counting none as over 100%, where we trust this perturbation theory only up to 8%. Without four-phonon scattering, whose calculated rates are unsure once they are so high, the mean width would be 9.9%. The solution itself came to 0.57 W/(m K), as a mean over directions. That and the figures below may be far off, and count as no values. In our tests, crystals that were too anharmonic mostly came out at 0.4 to 0.9 times their measured conductivities, but CuI at 4 times. The force constants were fitted to the forces in 90 randomly displaced supercells, with Born charges found by perturbation theory with r²SCAN.", "By direction, the solution came to 0.68 W/(m K) in the plane of a and b, and 0.36 along c.", "The heat capacity is 1.94 MJ/(m³ K). In displacements as large as classical thermal motion's, the cubic forces are 34% of the harmonic ones. The strongest bonds set that figure, which says little of a loosely held atom. Over all the modes, most of which carry little heat, the phonons' widths are on average 21.6% of their frequencies, and would be 9.9% without four-phonon scattering. Four-phonon collisions make 38% of the scattering of those that carry the heat.", "Half of the heat is carried by phonons below 66 cm⁻¹, and nine tenths below 234, in a spectrum that reaches 352. Half is carried by free paths of over 1.4 nm, in modes that hold 4.5% of the heat capacity. Half is carried by phonons that are faster than 1.7 km/s, and half by those that live longer than 0.99 ps. These medians follow whichever modes still carry the heat, so more scattering can raise them.", "By frequency, in steps of 50 cm⁻¹ from zero, the shares of the heat are 42, 28, 9, 4, 11 and 4%, with 2% above 300. By branch, counted from the lowest at each wavevector, the first 6 carry 14, 17, 12, 2, 4 and 1%, and the other 18 together 49%.", "These are the 8 modes with the largest shares of the heat on this mesh of 1,183 wavevectors, each with its number of equivalent wavevectors, its frequency, speed and lifetime, and their joint share: branch 3 at q = (1/13, 0, 0), ×4, 25 cm⁻¹, 3.9 km/s, 5.5 ps, 3.6%; branch 1 at q = (1/13, 0, 1/7), ×8, 15 cm⁻¹, 1.9 km/s, 14 ps, 3.4%; branch 2 at q = (1/13, 0, 0), ×4, 14 cm⁻¹, 2.3 km/s, 9.5 ps, 2.2%; branch 3 at q = (0, 0, 1/7), ×2, 18 cm⁻¹, 3.5 km/s, 10 ps, 2.1%; branch 1 at q = (1/13, 1/13, 1/7), ×8, 19 cm⁻¹, 2.0 km/s, 6.3 ps, 1.6%; branch 2 at q = (1/13, 0, 1/7), ×8, 16 cm⁻¹, 1.9 km/s, 6.2 ps, 1.6%; branch 1 at q = (1/13, 0, 0), ×4, 11 cm⁻¹, 1.9 km/s, 10 ps, 1.6%; branch 3 at q = (1/13, 0, 1/7), ×8, 32 cm⁻¹, 3.6 km/s, 1.7 ps, 1.5%. The modes nearest Γ also stand for the longer waves that the mesh misses, so their shares, and those of the lowest frequencies, depend on the mesh. The four-phonon rates are sampled at random, so the lifetime and share of a mode that is scattered mostly that way can be far off.", "It would be 85% higher without four-phonon scattering, the same with one isotope of each element, and the same by relaxation times, which treat every collision as resisting the flow. The rise without four-phonon scattering is more than those collisions' share suggests, partly since it rests on modes with little other scattering, which are sampled coarsely. Tunnelling between modes gives 33% of it, or 0.19 W/(m K), which is left out of the shares of the heat above. Our own correction for the longest sound waves, which phono3py's mesh samples poorly, gives 6% of the conductivity. In grains of 100 nm, whose walls scatter every phonon, it is 0.55 W/(m K), or 96% as much. Of the heat in those grains, tunnelling aside, half is carried below 74 cm⁻¹ and nine tenths below 237, and the lowest three branches carry 41%. With the bulk crystal's tunnelling, the conductivity within such a grain is 0.66 W/(m K) along a, 0.66 along b and 0.34 along c. Tunnelling isn't calculated again for the mean values without four-phonon scattering, with one isotope of each element and in grains, but is held at 0.19 W/(m K).", "By the fitted force constants, the lowest optical mode at Γ is 44 cm⁻¹, moving the atoms mostly perpendicular to c, with 62% of its kinetic energy on Ag and 32% on Ba; and the lowest mode of the waves that double the cell, at Z, is 30 cm⁻¹, moving the atoms mostly perpendicular to c, with 92% of its kinetic energy on Ag. Under 40 cm⁻¹ the fit can be off by tens of cm⁻¹, and can hide a weak instability.", "At 600 K its phonons are strongly damped. Heat then also shifts their frequencies, which is left out, and can change the value by a third or more.", "A separate calculation of its harmonic spectrum, by frozen waves, found no imaginary mode at its own wavevectors."]}, "run_times": {"this_property": ["Drawing of randomly displaced supercells: 1 s on 4 vCPUs (Intel Xeon).", "r²SCAN single point, 84 runs: from 16 s (24 atoms, 12 k-points) to 48 s (40 atoms, 2×2×2 k-mesh) on 4 vCPUs (AMD EPYC), summing to 39 min.", "r²SCAN single point, 10 runs: from 11 s (40 atoms, 12 k-points) to 55 s (40 atoms, 3×3×3 k-mesh) on 16 vCPUs, summing to 3.0 min.", "r²SCAN DFPT permittivity and Born charges with their ground state (8 atoms, 100 k-points, further k-points of its own for the field's response): 61 s on 4 vCPUs (AMD EPYC).", "phono3py and FourPhonon, phonon Boltzmann transport with three-phonon scattering and randomly sampled four-phonon processes, after a fit of force constants to given forces (8 atoms, 1,183 three-phonon q-points): 2.4 min on 16 vCPUs (AMD EPYC).", "Together these used 4.1 vCPU-hours."]}}